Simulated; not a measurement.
{"material": "amorphous SiO₂/largely crystalline HfO₂ with an oxide layer of 50% La and 50% Th", "family": "dipole layers between amorphous silica and largely crystalline hafnia", "design": {"dopant": "Th", "codopant": "La", "share": 50}, "added_cations_1e14_per_cm2": {"La": 3.63, "Th": 3.63}, "method": "Learned potentials made this structure. NEP89 quenched the two films, and PET-MAD relaxed them, and then, with every mass set to 25 u, melted the middle of the stack at 5000 K, held it at 3200 K for 4.5 ps, cooled it to 1400 K in 9 ps and then to 100 K, and relaxed it. r²SCAN at 500 eV (PAW, Γ point, dipole correction) then relaxed it for up to 12 steps, towards 0.12 eV/Å. Atoms tagged 0 stayed where the potentials put them, and those tagged 2 moved as one body. The undoped stacks' and crystalline oxides' values were calculated beforehand in the DFT code, with the same PAW files. A threshold shift is the vacuum step of a blank, which is the same stack with a layer of HfO₂, less this stack's.", "check_against_measurements": "This method missed its check: for six elements, differences between mean shifts were 0.32 V off, where 0.25 was allowed and predicting no change gives 0.44. That supports a large change's direction, and not its size. The other quantities are unchecked. No measured shift was compared for Th.", "limits": "There is no silicon channel, gate metal or fixed charge, and the layer was put at the interface by hand. The potentials have no explicit long-range electrostatics. PET-MAD's energies favour large dipoles more than r²SCAN's do, so it probably exaggerates differences between layers. The slab's free faces can set its gap. The melt's height is fixed by an assumed volume for each oxide, which the added thickness mostly repeats.", "note": "This is one small glass. Its step scatters from glass to glass by 0.6 to 1.2 V, depending on the layer, so only the mean of many is a prediction. A state's shares are as the DFT code divides it among the atoms, and another division would give other shares.", "zero_of_the_shifts": "The blank only adds HfO₂ to HfO₂, which should shift nothing, yet its vacuum step lies 0.26 ± 0.05 V from that of the stack with no layer, for an unknown cause. So the zero of these shifts is unsure by about that much, and those from the blank were mostly more negative than the measured ones.", "threshold_shift_of_all_cells_V": {"mean": -0.472, "standard_error": 0.069, "cells": 128, "mean_from_the_stack_with_no_layer": -0.207}, "r2SCAN": {"vacuum_step_hafnia_less_silica_eV": -1.265, "slab_gap_eV": 4.374, "highest_filled_state_shares": {"O": 0.95, "Si": 0.0, "Hf": 0.05, "La": 0.0, "Th": 0.0}, "lowest_empty_state_shares": {"O": 0.43, "Si": 0.03, "Hf": 0.03, "La": 0.38, "Th": 0.14}, "threshold_shift_V": -0.011, "largest_force_left_eV_per_angstrom": 0.114, "dopants": {"La": {"effective_coordination_number": 4.44, "oxygen_bond_angstrom": 2.383, "share_of_its_oxygens_on_Si": 0.44, "share_of_its_oxygens_on_Hf": 0.61}, "Th": {"effective_coordination_number": 4.7, "oxygen_bond_angstrom": 2.263, "share_of_its_oxygens_on_Si": 0.47, "share_of_its_oxygens_on_Hf": 0.47}}, "Si_O_Si_bridges": 40, "oxygens_on_one_Si": 16, "O_O_bonds": 0}, "structure_from_the_learned_potentials": {"cell_angstrom": [10.5, 10.5, 30.0], "elements": "O O O O O O Si O Si Si Si O O O O O Si Si Si O O O O O O Si Si Si O O O Si O O O O Si O O O O Si O O O O Si Si O O Si Si O O Si O O O O O Si Si Si Si O O O Si O O O Si O O Hf O O Hf Hf Hf O O O Hf O O O O Hf O O O Hf O O Hf O O O O Hf O Hf O O Hf O O O O O O Hf Hf Hf O Hf Hf O O O Hf Hf O Hf O O O Hf O Hf O O O O O O O O Hf Hf O O Hf O O O La O O O O Th La O O La O Th O Th O O Th La O", "tags": "0100011001001011101011011001110111101000011011110111000011000001101010102222111211211221221221212221112212222111221111111222111212112121212222111111111111111111111111", "positions_angstrom": [[2.609, 7.785, 8.417], [7.566, 5.011, 11.27], [5.663, 5.964, 8.634], [4.306, 8.141, 6.468], [8.296, 1.01, 6.305], [9.604, 5.825, 12.682], [10.012, 10.012, 14.495], [8.242, 5.737, 7.629], [5.286, 4.387, 8.568], [9.052, 4.59, 11.695], [10.488, 8.053, 6.583], [6.395, 3.799, 7.558], [0.966, 2.751, 12.874], [2.153, 3.563, 5.848], [5.466, 3.877, 10.117], [1.231, 7.716, 10.786], [2.564, 2.244, 12.904], [8.825, 5.439, 6.142], [1.281, 7.308, 9.237], [3.838, 4.085, 7.906], [4.028, 1.483, 9.316], [3.374, 3.606, 13.05], [0.274, 1.742, 6.138], [10.11, 1.518, 10.939], [4.319, 9.128, 12.51], [6.728, 1.001, 6.635], [0.624, 3.317, 6.383], [5.679, 9.982, 12.25], [7.847, 7.142, 9.818], [9.738, 9.609, 10.376], [6.477, 1.127, 8.263], [5.342, 0.501, 9.262], [1.333, 6.41, 14.197], [5.863, 0.114, 10.736], [5.006, 6.092, 11.511], [6.797, 8.0, 7.653], [0.88, 4.205, 9.441], [1.538, 8.068, 6.065], [9.853, 0.628, 8.333], [2.889, 5.972, 6.393], [6.051, 10.086, 6.212], [4.651, 4.161, 13.937], [1.57, 0.495, 9.601], [4.785, 4.361, 5.489], [2.915, 1.338, 11.653], [1.949, 3.119, 10.044], [2.621, 1.631, 10.071], [10.451, 0.39, 9.788], [9.567, 6.902, 5.845], [10.076, 4.349, 10.455], [10.046, 2.022, 12.442], [10.255, 5.97, 14.272], [9.976, 4.324, 5.813], [4.895, 9.647, 8.533], [7.15, 6.618, 8.446], [6.222, 2.207, 5.652], [5.672, 0.782, 13.245], [1.478, 5.674, 9.294], [7.487, 4.775, 5.379], [0.604, 3.731, 7.937], [3.409, 4.463, 6.372], [5.507, 8.925, 7.215], [6.265, 3.812, 5.938], [5.93, 4.794, 11.414], [4.232, 5.698, 14.222], [0.049, 7.833, 8.234], [9.982, 8.93, 13.31], [2.859, 7.511, 6.833], [9.311, 6.874, 15.236], [9.984, 9.557, 6.234], [8.936, 3.199, 12.547], [9.77, 0.587, 6.726], [8.841, 3.618, 22.606], [1.848, 8.869, 22.613], [7.091, 10.283, 23.092], [3.591, 1.223, 24.621], [7.571, 7.11, 17.538], [2.821, 6.243, 15.748], [3.484, 0.82, 19.263], [5.343, 2.37, 24.194], [2.512, 1.514, 14.337], [10.236, 4.468, 14.889], [3.596, 8.914, 24.572], [8.872, 8.939, 20.432], [2.415, 7.063, 20.216], [1.844, 6.147, 22.804], [7.094, 6.474, 24.616], [1.875, 6.528, 17.51], [7.093, 5.032, 23.09], [1.844, 3.619, 22.609], [8.583, 10.004, 15.346], [5.346, 3.616, 22.608], [3.592, 10.282, 23.095], [5.028, 7.258, 19.304], [8.843, 8.867, 22.61], [1.003, 2.986, 15.212], [0.094, 6.473, 24.618], [5.342, 0.895, 22.806], [7.093, 1.224, 24.616], [7.085, 10.11, 20.93], [1.99, 3.409, 20.503], [3.442, 8.117, 15.371], [8.842, 2.37, 24.191], [3.594, 3.665, 24.566], [2.707, 4.042, 18.661], [1.845, 7.618, 24.196], [1.843, 0.897, 22.805], [0.092, 1.225, 24.619], [3.595, 6.472, 24.617], [3.706, 2.17, 20.842], [2.465, 4.055, 15.928], [5.375, 4.676, 18.869], [0.093, 10.284, 23.094], [3.593, 5.032, 23.09], [6.837, 6.111, 19.175], [0.056, 10.024, 20.979], [5.283, 3.442, 20.508], [4.118, 3.504, 17.214], [7.277, 7.635, 20.418], [10.496, 2.215, 16.554], [2.156, 9.759, 18.671], [5.344, 7.619, 24.192], [1.843, 2.37, 24.194], [0.092, 8.915, 24.569], [3.447, 5.978, 18.978], [3.558, 9.84, 20.909], [4.99, 2.256, 18.676], [8.843, 0.894, 22.804], [1.67, 8.809, 20.395], [5.341, 8.867, 22.607], [5.466, 8.857, 20.472], [10.345, 7.808, 19.619], [5.344, 6.144, 22.801], [0.17, 4.357, 20.84], [7.091, 8.916, 24.566], [1.596, 1.714, 19.575], [7.093, 3.667, 24.568], [4.265, 5.582, 16.972], [0.09, 3.666, 24.565], [0.093, 5.034, 23.091], [8.844, 7.619, 24.195], [8.844, 6.146, 22.804], [8.673, 9.858, 18.661], [8.764, 3.661, 20.41], [5.883, 3.997, 12.869], [8.612, 5.039, 18.918], [7.005, 2.428, 20.548], [3.202, 7.21, 12.314], [3.61, 4.815, 20.922], [7.007, 4.911, 20.953], [0.814, 10.066, 15.453], [3.214, 1.384, 17.146], [3.36, 10.241, 15.633], [0.166, 0.627, 18.079], [9.731, 1.036, 13.695], [7.008, 9.054, 12.586], [10.014, 6.449, 17.757], [5.757, 10.166, 15.769], [7.123, 1.041, 18.781], [7.262, 2.057, 16.786], [7.017, 1.385, 14.86], [5.219, 10.117, 18.942], [9.19, 2.13, 19.259], [8.828, 8.099, 11.531], [7.152, 8.182, 15.652], [5.044, 3.25, 15.252]]}, "structure_after_r2SCAN": {"cell_angstrom": [10.5, 10.5, 30.0], "elements": "O O O O O O Si O Si Si Si O O O O O Si Si Si O O O O O O Si Si Si O O O Si O O O O Si O O O O Si O O O O Si Si O O Si Si O O Si O O O O O Si Si Si Si O O O Si O O O Si O O Hf O O Hf Hf Hf O O O Hf O O O O Hf O O O Hf O O Hf O O O O Hf O Hf O O Hf O O O O O O Hf Hf Hf O Hf Hf O O O Hf Hf O Hf O O O Hf O Hf O O O O O O O O Hf Hf O O Hf O O O La O O O O Th La O O La O Th O Th O O Th La O", "tags": "0100011001001011101011011001110111101000011011110111000011000001101010102222111211211221221221212221112212222111221111111222111212112121212222111111111111111111111111", "positions_angstrom": [[2.609, 7.785, 8.417], [7.554, 4.896, 11.086], [5.663, 5.964, 8.634], [4.306, 8.141, 6.468], [8.296, 1.01, 6.305], [9.515, 5.785, 12.558], [9.968, 10.04, 14.43], [8.242, 5.737, 7.629], [5.286, 4.387, 8.568], [9.023, 4.531, 11.577], [10.488, 8.053, 6.583], [6.395, 3.799, 7.558], [0.974, 2.767, 12.786], [2.153, 3.563, 5.848], [5.41, 3.834, 10.094], [1.186, 7.682, 10.772], [2.542, 2.15, 12.837], [8.825, 5.439, 6.142], [1.277, 7.29, 9.224], [3.838, 4.085, 7.906], [4.061, 1.462, 9.34], [3.444, 3.453, 12.876], [0.274, 1.742, 6.138], [10.152, 1.476, 10.899], [4.356, 9.101, 12.327], [6.728, 1.001, 6.635], [0.624, 3.317, 6.383], [5.701, 9.972, 12.188], [7.85, 7.128, 9.813], [9.775, 9.57, 10.322], [6.477, 1.127, 8.263], [5.369, 0.49, 9.261], [1.242, 6.358, 13.988], [5.989, 0.09, 10.687], [5.063, 6.078, 11.463], [6.797, 8.0, 7.653], [0.927, 4.181, 9.429], [1.538, 8.068, 6.065], [9.853, 0.628, 8.333], [2.889, 5.972, 6.393], [6.051, 10.086, 6.212], [4.622, 4.104, 13.806], [1.592, 0.454, 9.494], [4.785, 4.361, 5.489], [2.808, 1.186, 11.61], [1.984, 3.081, 10.018], [2.624, 1.576, 10.035], [10.486, 0.354, 9.754], [9.567, 6.902, 5.845], [10.106, 4.303, 10.402], [10.06, 2.023, 12.379], [10.183, 5.92, 14.12], [9.976, 4.324, 5.813], [4.895, 9.647, 8.533], [7.15, 6.618, 8.446], [6.222, 2.207, 5.652], [5.582, 0.801, 13.128], [1.514, 5.659, 9.294], [7.487, 4.775, 5.379], [0.604, 3.731, 7.937], [3.409, 4.463, 6.372], [5.507, 8.925, 7.215], [6.265, 3.812, 5.938], [5.937, 4.757, 11.353], [4.127, 5.614, 14.058], [0.049, 7.833, 8.234], [10.005, 8.983, 13.236], [2.859, 7.511, 6.833], [9.231, 6.862, 15.034], [9.984, 9.557, 6.234], [8.915, 3.16, 12.458], [9.77, 0.587, 6.726], [8.61, 3.528, 22.341], [1.617, 8.779, 22.348], [6.86, 10.192, 22.826], [3.36, 1.133, 24.355], [7.397, 7.011, 17.285], [2.702, 6.204, 15.543], [3.275, 0.774, 19.068], [5.112, 2.28, 23.929], [2.434, 1.431, 14.266], [10.17, 4.448, 14.796], [3.365, 8.824, 24.306], [8.656, 8.825, 20.154], [2.187, 7.004, 19.972], [1.613, 6.057, 22.538], [6.863, 6.383, 24.35], [1.695, 6.47, 17.266], [6.862, 4.942, 22.825], [1.612, 3.529, 22.344], [8.538, 10.04, 15.245], [5.115, 3.526, 22.342], [3.361, 10.192, 22.83], [4.818, 7.153, 19.082], [8.612, 8.777, 22.344], [0.914, 2.922, 15.102], [-0.137, 6.383, 24.352], [5.11, 0.805, 22.54], [6.862, 1.134, 24.351], [6.856, 10.013, 20.66], [1.765, 3.334, 20.245], [3.334, 8.06, 15.084], [8.611, 2.28, 23.926], [3.363, 3.575, 24.3], [2.508, 3.969, 18.423], [1.614, 7.528, 23.93], [1.612, 0.807, 22.54], [-0.139, 1.135, 24.353], [3.364, 6.381, 24.351], [3.473, 2.111, 20.634], [2.395, 4.01, 15.706], [5.184, 4.57, 18.609], [-0.138, 10.194, 22.829], [3.362, 4.942, 22.824], [6.632, 6.021, 18.901], [-0.172, 9.934, 20.7], [5.076, 3.369, 20.273], [3.996, 3.457, 17.035], [7.066, 7.541, 20.144], [10.404, 2.237, 16.48], [1.993, 9.692, 18.389], [5.113, 7.529, 23.926], [1.612, 2.28, 23.928], [-0.139, 8.825, 24.304], [3.227, 5.908, 18.752], [3.336, 9.77, 20.663], [4.817, 2.161, 18.511], [8.612, 0.804, 22.538], [1.46, 8.747, 20.126], [5.11, 8.777, 22.341], [5.242, 8.761, 20.214], [10.138, 7.741, 19.315], [5.113, 6.054, 22.536], [-0.056, 4.27, 20.584], [6.859, 8.826, 24.301], [1.385, 1.621, 19.359], [6.862, 3.576, 24.302], [4.107, 5.564, 16.793], [-0.141, 3.576, 24.299], [-0.138, 4.944, 22.826], [8.613, 7.529, 23.929], [8.613, 6.056, 22.538], [8.42, 9.765, 18.4], [8.54, 3.56, 20.162], [5.932, 3.995, 12.824], [8.383, 4.916, 18.664], [6.785, 2.338, 20.348], [3.212, 7.206, 12.207], [3.396, 4.749, 20.666], [6.774, 4.833, 20.693], [0.735, 10.059, 15.431], [3.048, 1.416, 16.982], [3.247, 10.161, 15.628], [-0.056, 0.519, 17.878], [9.762, 1.07, 13.656], [7.028, 9.074, 12.626], [9.823, 6.284, 17.489], [5.666, 10.187, 15.669], [6.889, 0.948, 18.579], [7.108, 2.077, 16.654], [6.923, 1.431, 14.727], [4.976, 10.008, 18.683], [8.958, 2.004, 19.061], [8.878, 8.087, 11.508], [7.052, 8.214, 15.437], [4.996, 3.213, 15.128]]}, "run_times": ["melt and quench of 2 cells with the learned potential PET-MAD, 64 runs (166 atoms): 2,621 to 6,286 s each on 4 vCPUs (AMD EPYC, Intel Xeon).", "r²SCAN relaxation, 128 runs (166 atoms): 142 to 2,035 s each on 16 vCPUs (AMD EPYC, Intel Xeon).", "HSE06 single point, 4 runs (166 atoms): 445 to 639 s each on 16 vCPUs (AMD EPYC)."]}